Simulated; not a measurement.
{"formula": "Ca5(PO4)3F", "space_group": "P6_3/m", "property": "the elastic constants, and the bulk, shear and Young's moduli", "method": {"name": "small strains, starting from the crystal as relaxed in AM05", "program": "VASP 6.6.1", "run_in": "AM05", "as_run": ["VASP strained the relaxed crystal, in AM05."], "in_general": "The cell is strained slightly along each independent direction, its atoms are relaxed, and the elastic constants are read from the stresses, in the ground state's own method and magnetic order. The moduli are Hill's means for a dense polycrystal at 0 K. They say how a perfect crystal gives at first, and nothing of when it yields or breaks. Our DFT code, VASP or ABINIT gives the forces and stresses, and our own scripts fit the constants to them. Outside our DFT code they also relax the atoms, and they correct VASP's stress for its cutoff."}, "notes": ["VASP strained the relaxed crystal, in AM05."], "structure": {"cell": {"a": 9.395, "c": 6.853}, "sites": [["Ca", "4f", "1/3", "2/3", 0.0009], ["Ca", "6h", 0.0013, 0.2455, 0.25], ["P", "6h", 0.3988, 0.3691, 0.25], ["O", "6h", 0.1578, 0.6713, 0.25], ["O", "6h", 0.5339, 0.1237, 0.25], ["O", "12i", 0.085, 0.341, 0.5687], ["F", "2a", 0, 0, 0.25]], "relaxed_in": "AM05", "starting_structure": "a measured one from the Crystallography Open Database"}, "values": {"bulk_modulus_in_GPa": 83, "shear_modulus_in_GPa": 40, "Young's_modulus_in_GPa": 103}, "notes_on_the_results": {"notes": ["Elastic constants in GPa (atoms relaxed under strains of about 1%, x along a and y in the plane of a and b): C₁₁ = 132, C₁₂ = 37.6, C₁₃ = 64.4, C₃₃ = 173, C₄₄ = 32.3.", "A polycrystal, by Hill's mean: bulk modulus 83.5 GPa, shear modulus 39.6 GPa, Young's modulus 103 GPa, Poisson's ratio 0.30."]}, "run_times": {"this_calculation": ["The learned potential PET-OMat, finite-difference Hessian to precondition DFT's relaxation, 5 runs (42 atoms): 10 to 20 s each on 4 vCPUs (Intel Xeon), summing to 71 s.", "VASP, AM05 relaxation in a fixed cell for the elastic constants, 5 runs (42 atoms, 45 k-points): from 5.5 min (2 steps) to 33 min (13 steps) on 32 vCPUs, summing to 69 min.", "Together these used 37 vCPU-hours."]}}